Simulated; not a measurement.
{"formula": "GeSi3", "space_group": "P-4m2", "property": "a calculation that gave no result", "of": {"calculation": "a search for hops corrected by DFT", "settings": {"ion": "Si", "by": "interstitial", "charge": 0, "directions": 1}}, "method": {"name": "a search for hops corrected by DFT, for the crystal as relaxed in r²SCAN", "program": "UPET 0.3.1, and the DFT code"}, "structure": {"cell": {"a": 3.885, "c": 5.493}, "sites": [["Ge", "1a", 0, 0, 0], ["Si", "1c", 0.5, 0.5, 0.5], ["Si", "2g", 0, 0.5, 0.2549]], "relaxed_in": "r²SCAN", "starting_structure": "an ordered model of a disordered alloy, made by putting other elements into a structure from the Materials Project or the Crystallography Open Database and relaxing it with the learned potential PET-OMat"}, "ground_state": {"method": "r²SCAN", "program": "dft", "energy_above_hull_meV_per_atom": 8, "magnetic_order": "none"}, "notes_on_the_results": {"notes": ["No barrier is given for interstitial Si in a neutral cell, since DFT didn't settle the saddle in 10 steps from the learned potential's structure. The search ran in the learned potential PET-OMat, in a supercell of 64 atoms that repeats every 11.0 Å, with the crystal's lattice held. The supercell is neutral, but its interstitial may pass charge to the crystal's bands, and a real one may be charged. As the potential relaxes it in this supercell, without DFT, the interstitial can rest in several forms. Form A is at (0.00, 0.00, 0.50), with 8 Si at 2.44 to 2.78 Å and 2 Ge at 2.83 Å. Form B, which is 0.03 eV higher, is at (0.50, 0.50, 0.00), with 6 Si at 2.47 to 2.78 Å and 4 Ge at 2.82 Å. Form C, which is 0.25 eV higher, is at (0.50, 0.00, 0.27), with 7 Si at 2.44 to 2.76 Å and 2 Ge at 2.58 Å. Form D, which is 0.47 eV higher, is a pair of Si atoms 2.44 Å apart that share one Si2 site. In r²SCAN, form D is the lowest, and form A is 0.26 eV higher, form B is 0.34 eV higher and form C is 0.38 eV higher. Energies are counted from the interstitial's lowest form, and the potential's values, in the same supercell, are in brackets. Those, and the lengths of the hops, come from structures that the potential relaxed and DFT didn't. The interstitial's hops calculated in r²SCAN are one from form D to form A, in which 2 atoms move together, by 1.39 and 0.88 Å, with its saddle at 0.22 eV (0.53); one from form D to form B, in which 2 atoms move together, by 1.49 and 1.00 Å, at 0.37 eV (0.56); one from form A to form C, of 2.31 Å along ⟨201⟩, at 1.89 eV (0.69). DFT's steps broke off before they had settled the saddle at 1.89 eV, so that energy is only the last step's, and is no result. For the form that is 0.26 eV higher and the form that is 0.34 eV higher, DFT's energy is that of a structure which the potential relaxed and DFT didn't. The potential's own energies, on structures that it relaxed and DFT didn't, give 0.56 eV in this supercell. Taken as they stand, DFT's give a path in all three directions at 0.37 eV. That figure comes from a run that broke down, so it is no result. Within one search, any second potential only recalculates the energies, with no atom moved, and its figures aren't given here.", "The remaining notes are on the crystal's structure and ground state.", "At its size, the gap in r²SCAN is typically 20 to 40% too narrow, by our tests, and can be under half the real one."]}, "run_times": {"this_calculation": ["The learned potential PET-MAD, relaxations and nudged elastic bands for an interstitial's hops (65 atoms, at least 18 paths, minima and saddles relaxed again with 321 atoms): 16 min on 16 vCPUs (AMD EPYC).", "The learned potential PET-OMat, relaxations and nudged elastic bands for an interstitial's hops (65 atoms, at least 5 paths, minima and saddles relaxed again with 321 atoms): 98 s on 16 vCPUs (Intel Xeon).", "The learned potential PET-OMat, finite-difference Hessian to precondition DFT's steps, 7 runs (65 atoms): 27 to 37 s each on 4 vCPUs, summing to 3.5 min.", "r²SCAN single point, 33 runs (65 atoms, 9 k-points, spin-polarised): 25 to 75 s each on 16 vCPUs (AMD EPYC), summing to 22 min.", "Together these used 11 vCPU-hours."]}}